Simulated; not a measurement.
{"series": "Permittivity and gap: a (hkl) superlattice of perovskite SrTiO₃ and CaTiO₃, with 3 and 1 planes of cations in turn, stress-free", "what_changes": "the layers' plane", "about": "These values are gathered from the members' own records, and the series may have further members that aren't given here. A pair of members is compared in the methods that have both. The methods disagree on it if two put it in opposite orders, each by more than any stated margin, and it's otherwise too close to tell if one is within that margin. Signs are counted likewise. A percentage is null where the mean size is within the margin. Agreement between methods doesn't show that they're right.", "quantities": [{"quantity": "1000 over the static permittivity normal to the layers", "methods_and_checks": ["DFT in VASP at 0 K, in small ordered cells, from structures that the learned potential PET-MAD proposed. Each functional has its own relaxations. A ferroelectric cell's permittivity is that of one frozen domain. So a dopant or strain that makes it more polar can lower it here, and yet raise it at room temperature, by bringing the Curie point nearer. No such permittivity has a check against measurements. Of the checks against measurements that bear on such cells, r²SCAN+rVV10 passed 2 and missed 2, as the members' records say. None was of a superlattice. Undoped SrTiO₃ is slightly ferroelectric here in r²SCAN+rVV10 and PBEsol, but not in the LDA, so a change that undoes this can raise its permittivity. The real crystal isn't polar even when cold, because of its ions' quantum motion, which is left out here."], "members": [{"member": "(001)", "note": "By formal charges, its ions' shifts give a polarisation in µC/cm² of 9.4 in r²SCAN+rVV10, 8.9 in PBEsol and 8.5 in the LDA. Its own record lists a doubt.", "r²SCAN+rVV10": 2.4, "PBEsol": 1.4, "LDA": 4.0}, {"member": "(110)", "note": "By formal charges, its ions' shifts give a polarisation in µC/cm² of 15.9 in r²SCAN+rVV10, 18.5 in PBEsol and 14.1 in the LDA. Its own record lists a doubt.", "r²SCAN+rVV10": 2.1, "PBEsol": 1.7, "LDA": 3.7}, {"member": "(111)", "note": "By formal charges, its ions' shifts give a polarisation in µC/cm² of 15.7 in r²SCAN+rVV10, 20.6 in PBEsol and 9.4 in the LDA. Its own record lists a doubt.", "r²SCAN+rVV10": 7.7, "PBEsol": 11.8, "LDA": 3.4}], "agreement": {"margin": 0.3, "all methods": {"on_each_member's_sign": {"agree": 3, "disagree": 0}, "on_each_pair's_order": {"agree": 0, "disagree": 1, "too_close_to_tell": 2}}, "PBEsol against r²SCAN+rVV10": {"on_each_member's_sign": {"agree": 3, "disagree": 0}, "on_each_pair's_order": {"agree": 2, "disagree": 0, "too_close_to_tell": 1}, "mean_difference": 0.9, "mean_absolute_difference_as_percent_of_the_mean_size": 45.1, "mean_absolute_difference_in_changes_between_members_as_percent_of_their_mean_size": 91.1}, "LDA against r²SCAN+rVV10": {"on_each_member's_sign": {"agree": 3, "disagree": 0}, "on_each_pair's_order": {"agree": 0, "disagree": 1, "too_close_to_tell": 2}, "mean_difference": -0.367, "mean_absolute_difference_as_percent_of_the_mean_size": 61.5, "mean_absolute_difference_in_changes_between_members_as_percent_of_their_mean_size": 105.4}}}, {"quantity": "1000 over the mean static permittivity", "methods_and_checks": ["DFT in VASP at 0 K, in small ordered cells, from structures that the learned potential PET-MAD proposed. Each functional has its own relaxations. A ferroelectric cell's permittivity is that of one frozen domain. So a dopant or strain that makes it more polar can lower it here, and yet raise it at room temperature, by bringing the Curie point nearer. No such permittivity has a check against measurements. Of the checks against measurements that bear on such cells, r²SCAN+rVV10 passed 2 and missed 2, as the members' records say. None was of a superlattice. Undoped SrTiO₃ is slightly ferroelectric here in r²SCAN+rVV10 and PBEsol, but not in the LDA, so a change that undoes this can raise its permittivity. The real crystal isn't polar even when cold, because of its ions' quantum motion, which is left out here."], "members": [{"member": "(001)", "note": "By formal charges, its ions' shifts give a polarisation in µC/cm² of 9.4 in r²SCAN+rVV10, 8.9 in PBEsol and 8.5 in the LDA. Its own record lists a doubt.", "r²SCAN+rVV10": 3.6, "PBEsol": 2.6, "LDA": 5.7}, {"member": "(110)", "note": "By formal charges, its ions' shifts give a polarisation in µC/cm² of 15.9 in r²SCAN+rVV10, 18.5 in PBEsol and 14.1 in the LDA. Its own record lists a doubt.", "r²SCAN+rVV10": 3.2, "PBEsol": 2.8, "LDA": 5.0}, {"member": "(111)", "note": "By formal charges, its ions' shifts give a polarisation in µC/cm² of 15.7 in r²SCAN+rVV10, 20.6 in PBEsol and 9.4 in the LDA. Its own record lists a doubt.", "r²SCAN+rVV10": 5.7, "PBEsol": 8.6, "LDA": 4.4}], "agreement": {"margin": 0.3, "all methods": {"on_each_member's_sign": {"agree": 3, "disagree": 0}, "on_each_pair's_order": {"agree": 0, "disagree": 2, "too_close_to_tell": 1}}, "PBEsol against r²SCAN+rVV10": {"on_each_member's_sign": {"agree": 3, "disagree": 0}, "on_each_pair's_order": {"agree": 2, "disagree": 0, "too_close_to_tell": 1}, "mean_difference": 0.5, "mean_absolute_difference_as_percent_of_the_mean_size": 34.4, "mean_absolute_difference_in_changes_between_members_as_percent_of_their_mean_size": 156.0}, "LDA against r²SCAN+rVV10": {"on_each_member's_sign": {"agree": 3, "disagree": 0}, "on_each_pair's_order": {"agree": 1, "disagree": 2}, "mean_difference": 0.867, "mean_absolute_difference_as_percent_of_the_mean_size": 41.6, "mean_absolute_difference_in_changes_between_members_as_percent_of_their_mean_size": 136.0}}}, {"quantity": "the permittivity between fields of ±1 MV/cm normal to the layers", "methods_and_checks": ["DFT in VASP at 0 K, in small ordered cells, from structures that the learned potential PET-MAD proposed. Each functional has its own relaxations. Of the checks against measurements that bear on such cells, r²SCAN+rVV10 passed none and missed 1, as the members' records say. None was of a superlattice."], "members": [{"member": "(001)", "note": "Its own record lists a doubt.", "r²SCAN+rVV10": 191.0, "PBEsol": 210.0, "LDA": 165.0}, {"member": "(110)", "note": "Its own record lists a doubt.", "r²SCAN+rVV10": 223.0, "PBEsol": 229.0, "LDA": 185.0}, {"member": "(111)", "note": "The field switches it in every functional. Its own record lists a doubt.", "r²SCAN+rVV10": 359.0, "PBEsol": 404.0, "LDA": 332.0}], "agreement": {"margin": 10.0, "all methods": {"on_each_member's_sign": {"agree": 3, "disagree": 0}, "on_each_pair's_order": {"agree": 3, "disagree": 0}}, "PBEsol against r²SCAN+rVV10": {"on_each_member's_sign": {"agree": 3, "disagree": 0}, "on_each_pair's_order": {"agree": 3, "disagree": 0}, "mean_difference": 23.3, "mean_absolute_difference_as_percent_of_the_mean_size": 9.1, "mean_absolute_difference_in_changes_between_members_as_percent_of_their_mean_size": 23.2}, "LDA against r²SCAN+rVV10": {"on_each_member's_sign": {"agree": 3, "disagree": 0}, "on_each_pair's_order": {"agree": 3, "disagree": 0}, "mean_difference": -30.3, "mean_absolute_difference_as_percent_of_the_mean_size": 11.8, "mean_absolute_difference_in_changes_between_members_as_percent_of_their_mean_size": 7.1}}}, {"quantity": "the gap, in eV", "methods_and_checks": ["DFT in VASP at 0 K, in small ordered cells, from structures that the learned potential PET-MAD proposed. Each functional has its own relaxations, but for the hybrids and any G₀W₀, which are on the r²SCAN+rVV10 structures. Of the checks against measurements that bear on such cells, HSE06 passed 1 and missed none, as the members' records say. None was of a superlattice."], "members": [{"member": "(001)", "note": "Its own record lists a doubt.", "r²SCAN+rVV10": 2.42, "PBEsol": 2.05, "LDA": 2.04, "HSE06": 3.54, "dielectric-dependent hybrid": 3.47}, {"member": "(110)", "note": "Its own record lists a doubt.", "r²SCAN+rVV10": 2.51, "PBEsol": 2.13, "LDA": 2.13, "HSE06": 3.65, "dielectric-dependent hybrid": 3.59}, {"member": "(111)", "note": "Its own record lists a doubt.", "r²SCAN+rVV10": 2.65, "PBEsol": 2.35, "LDA": 2.14, "HSE06": 3.78, "dielectric-dependent hybrid": 3.72}], "agreement": {"margin": 0.02, "all methods": {"on_each_member's_sign": {"agree": 3, "disagree": 0}, "on_each_pair's_order": {"agree": 2, "disagree": 0, "too_close_to_tell": 1}}, "PBEsol against r²SCAN+rVV10": {"on_each_member's_sign": {"agree": 3, "disagree": 0}, "on_each_pair's_order": {"agree": 3, "disagree": 0}, "mean_difference": -0.35, "mean_absolute_difference_as_percent_of_the_mean_size": 13.9, "mean_absolute_difference_in_changes_between_members_as_percent_of_their_mean_size": 34.8}, "LDA against r²SCAN+rVV10": {"on_each_member's_sign": {"agree": 3, "disagree": 0}, "on_each_pair's_order": {"agree": 2, "disagree": 0, "too_close_to_tell": 1}, "mean_difference": -0.423, "mean_absolute_difference_as_percent_of_the_mean_size": 16.8, "mean_absolute_difference_in_changes_between_members_as_percent_of_their_mean_size": 56.5}, "HSE06 against r²SCAN+rVV10": {"on_each_member's_sign": {"agree": 3, "disagree": 0}, "on_each_pair's_order": {"agree": 3, "disagree": 0}, "mean_difference": 1.13, "mean_absolute_difference_as_percent_of_the_mean_size": 44.7, "mean_absolute_difference_in_changes_between_members_as_percent_of_their_mean_size": 8.7}, "dielectric-dependent hybrid against r²SCAN+rVV10": {"on_each_member's_sign": {"agree": 3, "disagree": 0}, "on_each_pair's_order": {"agree": 3, "disagree": 0}, "mean_difference": 1.07, "mean_absolute_difference_as_percent_of_the_mean_size": 42.2, "mean_absolute_difference_in_changes_between_members_as_percent_of_their_mean_size": 13.0}}}]}